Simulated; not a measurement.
{"property": "segregation of a dopant, solute or vacancy to a planar fault", "host": "Ru", "host_structure": "hcp", "fault": "I2 stacking fault on (0 0 0 1)", "guest": "Sb on a site of Ru", "series": ["Guests on sites of Ru at the I2 stacking fault on (0 0 0 1) in hcp Ru"], "definition": "A segregation energy is that of the cell with the guest at a site, less that with it at the reference, 11.8 Å from the fault's middle. A negative one means that the fault binds the guest.", "method": "r²SCAN, with plane waves and PAW, in a fixed periodic cell of 144 sites, in which the faults lie 26 Å apart and the guest 9.4 Å from its images. The learned potential PET-MAD, which knows no charge, relaxed 15 starts, with the guest or its neighbours pushed off each site. r²SCAN relaxed every atom, from each ideal site, keeping each start's symmetry. The plane waves faded out smoothly about a cutoff of 450 eV, with Gaussian smearing of 0.2 eV, and energies are taken to zero width. It was relaxed on 4×4×1 k-points, and its energy is on 7×7×2. The DFT code's search for lower electronic states ran on each final structure, on the coarser mesh, and included magnetic ones. PBEsol and RPBE repeated the main sites as single points on r²SCAN's structures, at 360 and 360 eV. The structures were scaled by 0.996 for PBEsol and 1.011 for RPBE, which brings the pure host to that functional's own volume. There is no spin–orbit coupling, and no vibration or temperature. Neighbours are listed out to 3.22 Å, or to 1.22 times the nearest one's distance if that is more.", "known_errors": "No segregation energy has been checked directly. The changes that they imply in an intrinsic fault's energy missed their check against four measured alloys of Cu and Ag, with 5 to 10% of solute: all fell, as measured, but the median error was 75% (8 mJ/m²), and the three of Cu fell too far. Wider or longer cells, or denser k-meshes, moved the energies of ten substitutional solutes in nonmagnetic elemental metals by 0.005 eV (5%) on average, and at most by 0.02. Larger cells weren't tried in compounds. A search with three times the starts and no symmetry changed one of 13 cases drawn at random, none of them an interstitial, by over 0.01 eV. That was Ni in TiN, by 0.06, which can leave its site in several directions. A metal's expansion is an estimate, corrected by the finer mesh's stress and a guessed stiffness, and can differ by 0.05 Å from its relaxed structure's.", "doubts": ["Some of these results are doubtful; see the notes after them."], "segregation_energy_on_the_site_nearest_the_fault's_middle_eV": {"r2SCAN": -0.845, "PBEsol": -0.807, "RPBE": -0.775}, "agreement": "The methods agree on the sign. They span 0.07, or 9% of their mean size.", "sites": [{"height_ang": -1.11, "segregation_energy_eV": {"r2SCAN": -0.845, "PBEsol": -0.807, "RPBE": -0.775}, "r2SCAN": {"without_the_guest": {"stacking": "cubic", "neighbours_ang": "3 Ru at 2.643, 6 Ru at 2.704, 3 Ru at 2.720", "bader_charge_e": -0.01}, "neighbours_ang": "3 Ru at 2.752, 2 Ru at 2.754, 1 Ru at 2.763, 4 Ru at 2.802, 2 Ru at 2.806", "move_off_the_site_ang": 0.07, "bader_charge_e": 0.33, "segregation_on_the_coarser_mesh_eV": -0.803}}, {"height_ang": -3.25, "segregation_energy_eV": {"r2SCAN": -0.255, "PBEsol": -0.242, "RPBE": -0.231}, "r2SCAN": {"without_the_guest": {"stacking": "hexagonal", "neighbours_ang": "3 Ru at 2.627, 3 Ru at 2.643, 6 Ru at 2.704", "bader_charge_e": 0.01}, "neighbours_ang": "1 Ru at 2.722, 2 Ru at 2.728, 3 Ru at 2.742, 6 Ru at 2.754", "move_off_the_site_ang": 0.06, "bader_charge_e": 0.41, "segregation_on_the_coarser_mesh_eV": -0.255}}, {"height_ang": -5.36, "segregation_energy_eV": {"r2SCAN": 0.074}, "r2SCAN": {"without_the_guest": {"stacking": "hexagonal", "neighbours_ang": "3 Ru at 2.627, 3 Ru at 2.648, 6 Ru at 2.704", "bader_charge_e": 0.0}, "neighbours_ang": "6 Ru at 2.708, 4 Ru at 2.759, 2 Ru at 2.762", "move_off_the_site_ang": 0.02, "bader_charge_e": 0.43, "segregation_on_the_coarser_mesh_eV": 0.071}}, {"height_ang": -9.63, "segregation_energy_eV": {"r2SCAN": -0.038}, "r2SCAN": {"without_the_guest": {"stacking": "hexagonal", "neighbours_ang": "6 Ru at 2.643, 6 Ru at 2.704", "bader_charge_e": 0.0}, "neighbours_ang": "6 Ru at 2.716, 6 Ru at 2.761", "move_off_the_site_ang": 0.01, "bader_charge_e": 0.42, "segregation_on_the_coarser_mesh_eV": -0.04}}, {"height_ang": -11.76, "role": "the reference", "stands_at_eV": 0.0, "r2SCAN": {"without_the_guest": {"stacking": "hexagonal", "neighbours_ang": "6 Ru at 2.641, 6 Ru at 2.704", "bader_charge_e": 0.0}, "neighbours_ang": "3 Ru at 2.711, 3 Ru at 2.717, 4 Ru at 2.759, 2 Ru at 2.762", "move_off_the_site_ang": 0.01, "bader_charge_e": 0.42}}], "change_in_the_fault's_energy_for_each_percent_of_those_sites_mJ_per_m2": {"about": "It's an estimate for dilute guests spread at random, with no segregation. One part sums the energies on the 6 atomic planes of Ru nearest the fault, and is uncertain by about 5.8, from the reference alone. The other is from the fault's own stress, as each per cent changes the lattice by +0.147%, taken as alike along all axes.", "r2SCAN": -46.7, "its_parts": {"from_the_sites": -51.9, "from_the_lattice": 5.1}}, "relaxation_volume_at_the_reference_from_the_cell's_pressure_r2SCAN_ang3": 6.0, "clean_fault_r2SCAN": {"energy_mJ_per_m2": 661, "expansion_along_the_normal_ang": 0.08, "volume_for_each_site_ang3": 13.54}, "perfect_crystal_r2SCAN": {"space_group": "P6_3/mmc (194)", "unstrained_cell_to_which_the_indices_refer": {"a_ang": 2.704, "b_ang": 2.704, "c_ang": 4.263, "alpha": 90.0, "beta": 90.0, "gamma": 120.0}, "bulk_modulus_at_fixed_shape_and_sites_GPa": 338}, "structures_r2SCAN": {"about": "The atoms are those nearest the guest, in Å from it, with z along the fault's normal.", "cell_ang": [[8.113, -4.684, 0.0], [0.0, 9.368, 0.0], [-1.352, -0.781, 25.654]], "at_a_height_of_-1.11_ang": ["Sb 0.000 0.000 0.000", "Ru -1.365 -0.788 -2.253", "Ru 0.004 1.584 -2.251", "Ru 1.374 -0.788 -2.251", "Ru 0.010 -1.621 2.226", "Ru -1.399 0.820 2.226", "Ru 1.419 0.819 2.225", "Ru 1.389 2.430 -0.056", "Ru 2.799 -0.012 -0.056", "Ru 1.408 -2.424 -0.058", "Ru -1.396 2.431 -0.058", "Ru -1.413 -2.424 -0.057", "Ru -2.806 -0.012 -0.057", "Ru -2.681 -1.548 2.156", "Ru 2.702 -1.550 2.154", "Ru 0.009 3.115 2.154", "Ru 0.005 -3.110 -2.202", "Ru -2.690 1.560 -2.202", "Ru 2.702 1.560 -2.204", "Ru 0.004 0.002 -4.329", "Ru -1.352 -0.781 4.308", "Ru 0.004 1.567 4.308", "Ru 1.359 -0.780 4.308", "Ru -1.319 -3.883 2.169", "Ru -4.022 0.799 2.169", "Ru 1.342 -3.886 2.166", "Ru -2.694 3.106 2.166", "Ru 4.053 2.340 -0.077", "Ru -0.002 4.681 -0.077", "Ru 4.053 -2.342 -0.077"], "at_the_reference": ["Sb 0.000 0.000 0.000", "Ru 1.382 0.798 2.190", "Ru 0.002 -1.594 2.192", "Ru -1.380 0.799 2.192", "Ru 1.377 0.795 -2.201", "Ru -0.001 -1.593 -2.202", "Ru -1.380 0.796 -2.202", "Ru -1.388 -2.382 -0.007", "Ru -2.757 -0.011 -0.007", "Ru 1.393 -2.382 -0.006", "Ru -1.366 2.398 -0.006", "Ru 1.371 2.398 -0.007", "Ru 2.762 -0.012 -0.007", "Ru -2.708 -1.563 2.133", "Ru 2.708 -1.564 2.133", "Ru 0.000 3.127 2.133", "Ru 2.704 -1.565 -2.145", "Ru -0.003 3.124 -2.145", "Ru -2.710 -1.565 -2.145", "Ru 0.002 0.001 4.257", "Ru -0.002 -0.001 -4.266", "Ru -1.350 -3.905 2.137", "Ru -4.057 0.784 2.137", "Ru 1.352 -3.906 2.138", "Ru -2.707 3.124 2.138", "Ru 2.705 3.123 -2.149", "Ru 4.057 0.781 -2.149", "Ru 1.350 -3.909 -2.150", "Ru -2.710 3.123 -2.150", "Ru 0.002 -4.679 -0.007"]}, "notes_on_the_results": {"doubts": ["The two farthest sites differ by 0.038 eV, or 4% of the largest energy near the fault, so the reference is that uncertain."]}, "run_times": ["r²SCAN relaxation of the perfect crystal, in the DFT code (2 atoms): 19 s on 8 vCPUs (AMD EPYC).", "r²SCAN relaxation of a fault, with single points of it and of the perfect crystal, in the DFT code (12 atoms): 246 s on 16 vCPUs (AMD EPYC).", "a search of a guest's sites and forms on the learned potential PET-MAD (144 atoms): 44 s on 16 vCPUs (Intel Xeon).", "r²SCAN runs of the wide cell without a guest, in the DFT code, 2 runs (144 atoms): 196 to 395 s each on 16 vCPUs (AMD EPYC).", "r²SCAN relaxation and single point of a guest at one site, in the DFT code, 5 runs (144 atoms): 2,098 to 2,890 s each on 16 vCPUs (AMD EPYC).", "PBEsol search for the perfect crystal's volume, in the DFT code (2 atoms): 7 s on 8 vCPUs (AMD EPYC).", "PBEsol single points on r²SCAN's structures, in the DFT code, 3 runs (144 atoms): 578 to 740 s each on 16 vCPUs (AMD EPYC).", "RPBE search for the perfect crystal's volume, in the DFT code (2 atoms): 9 s on 8 vCPUs (AMD EPYC).", "RPBE single points on r²SCAN's structures, in the DFT code, 3 runs (144 atoms): 737 to 812 s each on 16 vCPUs (AMD EPYC)."]}